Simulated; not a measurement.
{"formula": "Ca3PdAl3Si2", "space_group": "P-62m", "property": "relaxed structure and formation energy", "method": {"name": "r²SCAN", "program": "dft", "known_error": "On alloys and other crystals with few anions or none in our tests, it missed measured formation enthalpies by 0.05 eV per atom and volumes by 1.5% on average. Its competing phases and elements may have used any of our builds. Put on one zero, their energies agreed within 0.13 meV per atom in nine of ten, but about one magnetic run in fifty ended in another state."}, "notes": ["A learned potential took the relaxation's first steps, and DFT finished it. No distortion of lower symmetry was looked for, except any that an order of spins or orbitals brings, so the crystal may be unstable against one.", "The hull is built from a list of measured and predicted phases of these elements, in the same method. Most of those were relaxed by a learned potential and then loosely by DFT, which in a few left the potential's cell as it was.", "In our tests the cohesive energies of 22 transition metals missed by 0.4 eV per atom on average, and a compound carries its elements' errors in proportion.", "The states at the Fermi level are averaged over about 0.1 eV.", "The formation energy is relative to fcc Ca, fcc Pd (ferromagnetic in r²SCAN, unlike the real metal; the moments lower that metal by about 10 meV per Pd atom), fcc Al and diamond Si.", "Our list of phases has no other structure of this formula, so none was compared."], "structure": {"cell": {"a": 6.881, "c": 4.4}, "sites": [["Ca", "3f", 0.4248, 0, 0], ["Pd", "1a", 0, 0, 0], ["Al", "3g", 0.7645, 0, 0.5], ["Si", "2d", "1/3", "2/3", 0.5]], "relaxed_in": "r²SCAN", "before_relaxation": {"source": "a calculated one from the Open Quantum Materials Database", "space_group": "P-62m", "cell": {"a": 6.898, "c": 4.399}, "sites": [["Ca", "3f", 0.4255, 0, 0], ["Pd", "1a", 0, 0, 0], ["Al", "3g", 0.7636, 0, 0.5], ["Si", "2d", "1/3", "2/3", 0.5]]}}, "values": {"formation_energy_eV_per_atom": -0.616, "energy_above_hull_meV_per_atom": 12, "cohesive_energy_eV_per_atom": 4.0, "band_gap_eV": 0.0, "states_at_fermi_level_per_eV_per_atom": 0.35, "unenhanced_sommerfeld_coefficient_mJ_per_K2_per_mol_of_atoms": 0.83, "density_g_per_cm3": 3.35, "volume_Å3_per_atom": 20.05, "magnetic_order": "none", "dimensions_of_bonding": 3, "is_polar": false, "nearest_neighbours_Å": {"Al–Si": 2.69, "Pd–Al": 2.73, "Ca–Pd": 2.92}, "neighbours": {"Ca": "1 Pd at 2.92 Å, 4 Si at 3.01 Å, 6 Al (2 at 3.21 and 4 at 3.36 Å) and 4 Ca at 3.56 Å", "Pd": "6 Al at 2.73 Å and 3 Ca at 2.92 Å", "Al": "2 Si at 2.69 Å, 2 Pd at 2.73 Å, 2 Al at 2.81 Å and 6 Ca (2 at 3.21 and 4 at 3.36 Å)", "Si": "3 Al at 2.69 Å and 6 Ca at 3.01 Å"}, "shortest_distances_of_other_pairs_Å": {"Si–Si": 3.97}, "lowest_mixture_of_other_formulas": [{"formula": "Ca2Pd3Al9", "space_group": "Cmcm", "share_of_atoms": 0.518, "formation_energy_eV_per_atom": -0.659, "structure_is_by_analogy": true}, {"formula": "CaSi", "space_group": "Cmcm", "share_of_atoms": 0.333, "formation_energy_eV_per_atom": -0.609, "structure_is_from": "the Materials Project"}, {"formula": "Ca5Si3", "space_group": "I4/mcm", "share_of_atoms": 0.148, "formation_energy_eV_per_atom": -0.564, "structure_is_from": "the Materials Project"}], "energy_above_that_mixture_meV_per_atom": 12}, "notes_on_the_results": {"notes": ["No moments survive from a start with parallel spins."]}, "run_times": {"relaxation_and_ground_state": ["The learned potential PET-MAD, first guess at the structure, which DFT may not use (9 atoms): 19 s on 4 vCPUs (AMD EPYC).", "r²SCAN single point, 4 runs (9 atoms): from 8 s (200 k-points, light settings) to 15 s (200 k-points, spin-polarised, light settings) on 4 vCPUs (AMD EPYC), summing to 51 s.", "r²SCAN relaxation, 2 runs (9 atoms, 4 steps): 8 s (324 k-points) and 11 s (539 k-points) on 16 vCPUs (AMD EPYC).", "r²SCAN single point with band energies (9 atoms, 324 k-points, bands at 130 k-points): 8 s on 16 vCPUs (AMD EPYC).", "Together these used 12 vCPU-minutes."]}}